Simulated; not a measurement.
{"formula": "Nb4Ir5Sb5", "space_group": "I-4", "property": "effective masses", "method": {"name": "r²SCAN without spin–orbit coupling or phonons, as the bare bands' conductivity masses, averaged over each edge's carriers at 300 K", "program": "The DFT code and BoltzTraP2 26.3.1", "known_error": "In our tests against HSE06 with spin–orbit coupling, r²SCAN's mean masses were 8% off for the electrons of 12 semiconductors and 13% off for the holes of nine, which were mostly too light."}, "notes": ["A carrier's mass is the harmonic mean over directions.", "The distance to the next band is the least at one k-point, among the states within 0.1 eV of the edge.", "Coordinates of k are in the reciprocal axes of the conventional cell."], "caution": "The crystal's structure or ground state is in some doubt; see the notes after the results.", "values": {"electron_mass_mₑ": 0.61, "electron_masses_by_direction_mₑ": {"in the ab plane": 0.83, "along c": 0.4}, "electron_density_of_states_mass_mₑ": 1.0, "effective_density_of_conduction_states_at_300_K_per_cm3": 2.6e+19, "conduction_bottom_at": "zone-boundary point k = (0.5, 0.5, 0)", "distance_to_the_next_conduction_band_eV": 0.55, "hole_mass_mₑ": 0.99, "hole_masses_by_direction_mₑ": {"in the ab plane": 1.3, "along c": 0.66}, "hole_density_of_states_mass_mₑ": 2.7, "effective_density_of_valence_states_at_300_K_per_cm3": 1.1e+20, "valence_top_at": "zone-boundary point k = (0.5, 0, 0.5)", "distance_to_the_next_valence_band_eV": 0.03}, "structure": {"cell": {"a": 9.739, "c": 6.22}, "sites": [["Nb", "8g", 0.0974, 0.1986, 0.2541], ["Ir", "2a", 0, 0, 0], ["Ir", "8g", 0.1084, 0.7144, 0.4763], ["Sb", "2c", 0, 0.5, 0.25], ["Sb", "8g", 0.0892, 0.2182, 0.7573]], "relaxed_in": "r²SCAN", "starting_structure": "a calculated one from the Open Quantum Materials Database"}, "ground_state": {"method": "r²SCAN", "program": "dft", "energy_above_hull_meV_per_atom": 0, "magnetic_order": "none"}, "notes_on_the_results": {"notes": ["The remaining notes are on the crystal's structure and ground state.", "Without spin–orbit coupling, a narrow gap in r²SCAN of a compound of Sb, Te, Hg or Tl can be too wide as well as too narrow."]}, "run_times": {"this_property": ["r²SCAN single point with band energies (14 atoms, 96 k-points, bands at 31 k-points): 38 s on 4 vCPUs (AMD EPYC).", "r²SCAN single point with band energies, 5 runs (14 atoms, 96 k-points): from 26 s (bands at 107 k-points) to 61 s (bands at 267 k-points) on 16 vCPUs (AMD EPYC), summing to 3.8 min.", "BoltzTraP2, band interpolation and Boltzmann transport (14 atoms, 5 bands, 575 irreducible k-points): 21 s on 4 vCPUs (AMD EPYC).", "Together these used 64 vCPU-minutes."]}}